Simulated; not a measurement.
{"formula": "La2OSe2", "space_group": "Pnma", "property": "refractive index and optical absorption", "method": {"name": "r²SCAN+rVV10 by independent particles, moved to HSE06's gap, without excitons, local fields, phonons or spin–orbit coupling", "program": "dft", "known_error": "In our tests on 54 crystals with direct gaps over 1.2 eV, it missed the refractive index measured below the gap by 3% on average, while Abbe numbers were about a quarter too high, and absorption near the edge was often only half the measured."}, "notes": ["r²SCAN+rVV10 misplaces the f levels of La, so the transitions from or to them are unreliable.", "The onsets share the error of HSE06's gap. In our tests on 150 semiconductors to which it gave 1 to 4 eV, HSE06 missed the measured gap by 0.3 eV on average, and was up to about 1 eV too narrow in ionic ones.", "The remaining notes are on the crystal's structure and ground state.", "The gap in r²SCAN+rVV10 is typically 20 to 30% too narrow, by our tests."], "caution": "The crystal's structure or ground state is in some doubt; see the notes after the results.", "structure": {"cell": {"a": 16.381, "b": 4.173, "c": 7.355}, "sites": [["La", "4c", 0.0367, 0.25, 0.2003], ["La", "4c", 0.1686, 0.25, 0.7588], ["O", "4c", 0.0329, 0.25, 0.8697], ["Se", "4c", 0.3265, 0.25, 0.5463], ["Se", "4c", 0.3953, 0.25, 0.008]], "relaxed_in": "r²SCAN+rVV10", "starting_structure": "a calculated one from the Alexandria database"}, "values": {"refractive_index_at_long_wavelengths": 2.47, "electronic_permittivity": 6.09, "refractive_index_at_589_nm": 2.63, "refractive_index_at_589_nm_by_polarisation": {"along a": 2.52, "along b": 2.65, "along c": 2.71}, "birefringence_at_long_wavelengths": 0.147, "birefringence_at_589_nm": 0.197, "abbe_number": null, "onset_of_direct_absorption_at_1_per_μm_eV": 3.04, "onset_above_band_gap_eV": 0.48, "onset_of_direct_absorption_at_10_per_μm_eV": 3.42, "direct_absorption_at_589_nm_per_μm": 0, "efficiency_of_an_ideal_solar_cell_0.5_μm_thick_by_direct_absorption_percent": 4.5}, "ground_state": {"method": "r²SCAN+rVV10", "program": "dft", "energy_above_hull_meV_per_atom": 5, "magnetic_order": "none"}, "notes_on_the_results": {"notes": ["Every transition is moved up by 0.44 eV, which makes the least direct gap 2.56 eV, as in HSE06. That is also its band gap.", "The transition across r²SCAN+rVV10's least direct gap, at Γ, is forbidden or nearly so: its Kane energy 2|p|²/m is under 0.01 eV. The first transition at that point whose mean Kane energy is 1 eV or more lies 0.51 eV higher.", "Direct absorption that is under 1 per μm, but can still matter in a thick piece, begins at the least direct gap of 2.56 eV.", "Some polarisation reaches 1 per μm at 2.90 eV, and at 3.20 eV all of them do, a spread of 0.30 eV. By axis, it is first reached at 3.13 eV along a, 3.20 eV along b and 2.90 eV along c.", "Up to 10 eV, the mean ε₂, smoothed by 0.1 eV, has peaks of 8.6 at 4.9 eV and 8.3 at 7.1 eV.", "The mean index rises by 0.1482 from 656 to 486 nm, for an Abbe number of 11.0, which doesn't count, since the crystal absorbs at or near those wavelengths.", "Sunlight (AM1.5G) offers 5.5 mA/cm² above the band gap of 2.56 eV, of which a film 500 nm thick on a mirror, with no reflection at its front, absorbs 2.2. With only the radiative loss of a perfect absorber with that gap, a film's efficiency would be 4.5%.", "The remaining notes are on the crystal's structure and ground state.", "Another structure of this formula, one from the Materials Project in space group P2_1/c, lies 5 meV per atom below the crystal."]}, "run_times": {"this_property": ["HSE06 single point with band energies (20 atoms, 24 k-points, bands at 2 k-points): 47 s on 32 vCPUs (Intel Xeon).", "r²SCAN+rVV10 single point with independent-particle optics (20 atoms, 36 k-points, 18-point k-mesh for the optics, 308 bands, k·p interpolation between the k-points): 3.3 min on 4 vCPUs (AMD EPYC).", "r²SCAN+rVV10 single point with independent-particle optics (20 atoms, 36 k-points, 1 k-point for the optics, 131 empty bands): 72 s on 4 vCPUs (AMD EPYC).", "Together these used 43 vCPU-minutes."]}}